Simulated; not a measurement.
{"formula": "Cs2RbRhO2", "space_group": "Pnnm", "property": "refractive index and optical absorption", "method": {"name": "r²SCAN+rVV10 by independent particles, moved to HSE06's gap, without excitons, local fields, phonons or spin–orbit coupling", "program": "dft", "known_error": "We have no test on magnets, and in our tests on 54 other crystals with direct gaps over 1.2 eV, it missed the refractive index measured below the gap by 3% on average."}, "notes": ["In a magnet one shift for all transitions is crude, and those within an ion's own shell, which colour many such crystals, are missing.", "The onsets share the error of HSE06's gap. In our one test on a magnet of a 4d or 5d metal HSE06's gap was about 2 eV wider than the measured one, and in 44 magnetic insulators of 3d metals it missed by 0.7 eV on average.", "The remaining notes are on the crystal's structure and ground state.", "Without a U, the gap in r²SCAN+rVV10 of a compound with moments on an open d shell can be several times too narrow.", "r²SCAN+rVV10 can choose the wrong magnetic order, or give one to a crystal that really has none."], "caution": "The crystal's structure or ground state is in some doubt; see the notes after the results.", "structure": {"cell": {"a": 6.182, "b": 11.489, "c": 4.552}, "sites": [["Cs", "4g", 0.399, 0.2361, 0], ["Rb", "2a", 0, 0, 0], ["Rh", "2c", 0, 0.5, 0], ["O", "4g", 0.2431, 0.5995, 0]], "relaxed_in": "r²SCAN+rVV10", "starting_structure": "a calculated one from the Alexandria database"}, "values": {"refractive_index_at_long_wavelengths": 2.07, "electronic_permittivity": 4.29, "refractive_index_at_589_nm": 2.23, "refractive_index_at_589_nm_by_polarisation": {"along a": 2.14, "along b": 2.28, "along c": 2.26}, "birefringence_at_long_wavelengths": 0.098, "birefringence_at_589_nm": 0.144, "abbe_number": null, "onset_of_direct_absorption_at_1_per_μm_eV": 2.73, "onset_above_band_gap_eV": 0.09, "onset_of_direct_absorption_at_10_per_μm_eV": 3.22, "direct_absorption_at_589_nm_per_μm": 0, "efficiency_of_an_ideal_solar_cell_0.5_μm_thick_by_direct_absorption_percent": 7.1}, "ground_state": {"method": "r²SCAN+rVV10", "program": "dft", "energy_above_hull_meV_per_atom": 52, "magnetic_order": "antiferromagnetic"}, "notes_on_the_results": {"notes": ["Every transition is moved up by 0.93 eV, which makes the least direct gap 2.67 eV, as in HSE06. The band gap in HSE06 is 2.64 eV, and without phonons nothing is absorbed between the two.", "The transition across r²SCAN+rVV10's least direct gap is weak: its Kane energy 2|p|²/m is 0.01 eV, as a mean over polarisations (0.00 along a, 0.02 along b and 0.01 along c). That is summed over the 3 transitions within about 0.03 eV of the lowest. The first transition at that point whose mean Kane energy is 1 eV or more lies 0.61 eV higher.", "The polarisations' onsets lie close together: their spread, from where one reaches 1 per μm to where all do, is 0.01 eV.", "Up to 10 eV, the mean ε₂, smoothed by 0.1 eV, has peaks of 0.57 at 2.9 eV, 9.5 at 4.7 eV and 2.4 at 8.1 eV.", "The mean index rises by 0.1715 from 656 to 486 nm, for an Abbe number of 7.2, which doesn't count, since the crystal absorbs at or near those wavelengths.", "Sunlight (AM1.5G) offers 4.6 mA/cm² above the band gap of 2.64 eV, of which a film 500 nm thick on a mirror, with no reflection at its front, absorbs 3.3. With only the radiative loss of a perfect absorber with that gap, a film's efficiency would be 7.1%.", "The remaining notes are on the crystal's structure and ground state.", "The ground state leaves out spin–orbit coupling, which is strong on Rh, and can change or remove the moments, and with them the order and any gap."]}, "run_times": {"this_property": ["HSE06 single point with band energies (24 atoms, 18 k-points, bands at 8 k-points, spin-polarised): 51 s on 32 vCPUs (AMD EPYC).", "r²SCAN+rVV10 single point with independent-particle optics (24 atoms, 72 k-points, 36-point k-mesh for the optics, 248 bands, k·p interpolation between the k-points, spin-polarised): 67 s on 16 vCPUs (AMD EPYC).", "r²SCAN+rVV10 single point with independent-particle optics (24 atoms, 72 k-points, 1 k-point for the optics, 63 empty bands, spin-polarised): 69 s on 16 vCPUs (AMD EPYC).", "Together these used 63 vCPU-minutes."]}}